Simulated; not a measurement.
{"material": "amorphous SiO₂/largely crystalline HfO₂ with an oxide layer of 75% Po and 25% Ta", "family": "dipole layers between amorphous silica and largely crystalline hafnia", "design": {"dopant": "Po", "codopant": "Ta", "share": 25}, "added_cations_1e14_per_cm2": {"Po": 5.44, "Ta": 1.81}, "method": "Learned potentials made this structure. NEP89 quenched the two films, and PET-MAD relaxed them, and then, with every mass set to 25 u, melted the middle of the stack at 5000 K, held it at 3200 K for 4.5 ps, cooled it to 1400 K in 9 ps and then to 100 K, and relaxed it. r²SCAN at 500 eV (PAW, Γ point, dipole correction) then relaxed it for up to 12 steps, towards 0.12 eV/Å. Atoms tagged 0 stayed where the potentials put them, and those tagged 2 moved as one body. The undoped stacks' and crystalline oxides' values were calculated beforehand in the DFT code, with the same PAW files. A threshold shift is the vacuum step of a blank, which is the same stack with a layer of HfO₂, less this stack's.", "check_against_measurements": "This method missed its check: for six elements, differences between mean shifts were 0.32 V off, where 0.25 was allowed and predicting no change gives 0.44. That supports a large change's direction, and not its size. The other quantities are unchecked. No measured shift was compared for Po.", "limits": "There is no silicon channel, gate metal or fixed charge, and the layer was put at the interface by hand. The potentials have no explicit long-range electrostatics. PET-MAD's energies favour large dipoles more than r²SCAN's do, so it probably exaggerates differences between layers. The slab's free faces can set its gap. The melt's height is fixed by an assumed volume for each oxide, which the added thickness mostly repeats.", "note": "This is one small glass. Its step scatters from glass to glass by 0.6 to 1.2 V, depending on the layer, so only the mean of many is a prediction. A state's shares are as the DFT code divides it among the atoms, and another division would give other shares.", "zero_of_the_shifts": "The blank only adds HfO₂ to HfO₂, which should shift nothing, yet its vacuum step lies 0.26 ± 0.05 V from that of the stack with no layer, for an unknown cause. So the zero of these shifts is unsure by about that much, and those from the blank were mostly more negative than the measured ones.", "threshold_shift_of_all_cells_V": {"mean": -0.857, "standard_error": 0.063, "cells": 126, "mean_from_the_stack_with_no_layer": -0.587}, "r2SCAN": {"vacuum_step_hafnia_less_silica_eV": 0.086, "slab_gap_eV": 2.38, "highest_filled_state_shares": {"O": 0.96, "Si": 0.0, "Hf": 0.04, "Po": 0.0, "Ta": 0.0}, "lowest_empty_state_shares": {"O": 0.48, "Si": 0.01, "Hf": 0.05, "Po": 0.46, "Ta": 0.0}, "threshold_shift_V": -0.971, "largest_force_left_eV_per_angstrom": 1.374, "dopants": {"Po": {"effective_coordination_number": 3.68, "oxygen_bond_angstrom": 2.084, "share_of_its_oxygens_on_Si": 0.55, "share_of_its_oxygens_on_Hf": 0.5}, "Ta": {"effective_coordination_number": 4.37, "oxygen_bond_angstrom": 1.869, "share_of_its_oxygens_on_Si": 0.0, "share_of_its_oxygens_on_Hf": 1.0}}, "Si_O_Si_bridges": 40, "oxygens_on_one_Si": 17, "O_O_bonds": 0}, "structure_from_the_learned_potentials": {"cell_angstrom": [10.5, 10.5, 30.0], "elements": "O Si O O O O Si O O O Si O O Si O O Si Si Si O O Si O O O Si Si O Si O O O Si O O Si Si O O Si O Si O Si O O O O Si Si O O Si O O Si O O Si O O O O O O O Si O O O Si O O O Hf O O O O O Hf O O Hf O O Hf O O O Hf O O O Hf O O O Hf O Hf O O O O O O O O O O O Hf O O Hf Hf Hf O O Hf O O Hf Hf Hf Hf Hf Hf Hf O O O Hf Hf Hf O O O O O O Hf O Po O O O O O O O O O O Po O O O O Po Po O Po O O Ta Ta Po", "tags": "0100100010110011011101001011001101001001100010000001001000010111011011111122122211121122122121122121112221121222221121222221212221111111211112121111111111111111111111111", "positions_angstrom": [[7.891, 5.193, 6.568], [9.27, 1.987, 10.812], [6.822, 0.282, 8.298], [1.609, 0.13, 8.248], [2.104, 1.391, 10.412], [0.536, 1.276, 6.126], [8.693, 3.921, 7.232], [8.406, 7.182, 8.269], [5.768, 9.689, 12.429], [0.491, 7.145, 8.161], [8.753, 4.787, 10.303], [7.831, 1.761, 10.108], [2.058, 3.404, 5.618], [9.74, 7.282, 9.208], [9.656, 6.127, 10.349], [7.055, 8.964, 10.229], [4.563, 2.6, 8.506], [4.47, 10.29, 11.654], [1.894, 6.216, 11.857], [7.226, 5.123, 10.669], [5.439, 8.671, 8.001], [6.994, 8.745, 11.836], [3.94, 5.146, 5.479], [1.858, 6.798, 5.888], [2.407, 5.796, 10.363], [4.308, 0.776, 6.178], [5.96, 5.884, 11.325], [8.254, 9.075, 12.781], [6.03, 9.64, 9.151], [7.02, 7.79, 6.095], [6.54, 7.205, 12.106], [8.073, 7.234, 18.383], [7.302, 1.797, 8.564], [10.0, 8.706, 9.899], [4.41, 7.724, 5.733], [0.564, 7.515, 6.565], [8.182, 6.53, 16.807], [9.622, 7.086, 5.937], [4.414, 2.258, 5.429], [3.214, 2.299, 11.197], [9.664, 1.113, 12.094], [1.221, 1.483, 9.05], [6.127, 2.892, 8.604], [3.434, 6.524, 6.215], [3.124, 9.566, 12.129], [3.928, 3.719, 7.552], [5.436, 10.142, 5.82], [4.317, 1.161, 7.769], [8.194, 6.815, 6.689], [3.628, 3.622, 5.963], [8.135, 2.38, 7.28], [7.185, 2.945, 13.966], [0.884, 2.815, 6.547], [3.536, 6.479, 7.825], [10.216, 1.538, 9.557], [1.424, 10.497, 6.626], [8.848, 4.271, 8.793], [2.868, 0.084, 5.89], [5.616, 8.594, 6.384], [9.381, 3.578, 11.195], [0.703, 9.109, 6.308], [5.343, 4.89, 12.444], [0.863, 5.224, 12.605], [4.829, 10.244, 10.066], [10.112, 3.799, 6.459], [3.997, 2.96, 9.967], [3.463, 6.676, 9.447], [1.507, 2.741, 8.063], [4.918, 6.372, 10.159], [6.854, 10.491, 18.087], [2.989, 6.296, 14.494], [2.926, 8.213, 9.63], [9.168, 2.364, 18.632], [9.789, 0.564, 20.946], [10.05, 0.62, 23.042], [8.303, 10.004, 22.755], [3.765, 4.414, 17.441], [6.551, 9.682, 24.566], [8.301, 7.28, 22.563], [8.298, 2.03, 22.555], [8.089, 3.7, 15.61], [9.272, 2.032, 15.796], [2.541, 3.239, 12.268], [4.8, 8.534, 24.144], [10.173, 4.428, 14.827], [1.691, 8.857, 19.638], [1.299, 8.536, 24.147], [1.299, 4.757, 22.757], [7.779, 4.978, 17.338], [4.799, 10.005, 22.752], [8.299, 3.281, 24.141], [4.216, 6.964, 15.269], [8.3, 4.755, 22.755], [9.6, 10.285, 18.072], [6.313, 8.575, 18.283], [3.051, 1.989, 24.511], [3.054, 7.24, 24.52], [4.297, 1.376, 12.009], [6.55, 5.869, 23.046], [6.734, 2.465, 16.982], [7.368, 1.756, 18.993], [5.998, 3.336, 19.306], [4.797, 4.757, 22.756], [6.546, 7.241, 24.514], [6.549, 1.989, 24.509], [3.373, 0.587, 20.776], [4.899, 9.268, 16.621], [4.796, 7.281, 22.56], [5.863, 4.457, 15.602], [4.797, 2.03, 22.555], [10.046, 1.988, 24.514], [1.299, 10.006, 22.754], [3.049, 0.62, 23.04], [1.296, 7.283, 22.565], [6.558, 5.943, 20.959], [8.267, 7.008, 20.433], [8.301, 8.533, 24.146], [1.392, 3.696, 13.868], [3.048, 9.682, 24.567], [1.296, 2.033, 22.557], [4.798, 3.281, 24.141], [10.051, 9.68, 24.57], [10.047, 7.238, 24.523], [1.148, 7.018, 20.409], [10.049, 5.871, 23.049], [10.48, 1.542, 17.381], [1.298, 3.284, 24.143], [6.551, 0.618, 23.039], [3.048, 5.872, 23.048], [3.038, 10.321, 18.958], [3.114, 3.42, 20.005], [8.078, 5.827, 15.132], [1.172, 3.164, 17.484], [5.553, 0.824, 16.567], [4.928, 7.126, 20.442], [4.65, 2.111, 20.444], [6.549, 4.43, 24.569], [2.943, 4.638, 14.678], [5.436, 6.382, 18.577], [9.988, 5.909, 20.917], [4.449, 1.181, 18.386], [10.049, 4.429, 24.571], [5.732, 4.586, 17.744], [3.048, 4.43, 24.571], [2.242, 0.094, 14.904], [4.423, 8.752, 19.225], [4.094, 1.24, 15.25], [1.28, 0.872, 19.083], [1.817, 0.193, 16.84], [1.57, 6.843, 15.046], [1.05, 7.615, 11.847], [1.424, 5.798, 18.844], [9.726, 7.016, 16.466], [1.348, 1.836, 14.517], [6.904, 7.632, 16.439], [5.187, 3.491, 13.952], [3.084, 6.383, 20.883], [6.714, 8.387, 20.254], [9.872, 8.293, 20.311], [6.446, 1.146, 20.698], [1.456, 9.191, 10.687], [10.041, 6.522, 14.488], [10.486, 9.871, 14.497], [5.744, 8.423, 14.925], [3.144, 6.502, 12.87], [6.786, 10.33, 15.196], [10.488, 10.02, 19.667], [2.298, 4.19, 18.522], [8.84, 0.339, 13.93]]}, "structure_after_r2SCAN": {"cell_angstrom": [10.5, 10.5, 30.0], "elements": "O Si O O O O Si O O O Si O O Si O O Si Si Si O O Si O O O Si Si O Si O O O Si O O Si Si O O Si O Si O Si O O O O Si Si O O Si O O Si O O Si O O O O O O O Si O O O Si O O O Hf O O O O O Hf O O Hf O O Hf O O O Hf O O O Hf O O O Hf O Hf O O O O O O O O O O O Hf O O Hf Hf Hf O O Hf O O Hf Hf Hf Hf Hf Hf Hf O O O Hf Hf Hf O O O O O O Hf O Po O O O O O O O O O O Po O O O O Po Po O Po O O Ta Ta Po", "tags": "0100100010110011011101001011001101001001100010000001001000010111011011111122122211121122122121122121112221121222221121222221212221111111211112121111111111111111111111111", "positions_angstrom": [[7.891, 5.193, 6.568], [9.262, 2.003, 10.822], [6.822, 0.282, 8.298], [1.609, 0.13, 8.248], [2.107, 1.359, 10.41], [0.536, 1.276, 6.126], [8.693, 3.921, 7.232], [8.406, 7.182, 8.269], [5.832, 9.707, 12.381], [0.491, 7.145, 8.161], [8.722, 4.801, 10.296], [7.832, 1.755, 10.102], [2.058, 3.404, 5.618], [9.74, 7.282, 9.208], [9.641, 6.134, 10.349], [7.049, 8.92, 10.196], [4.563, 2.6, 8.506], [4.504, 10.265, 11.641], [1.839, 6.114, 11.818], [7.201, 5.17, 10.622], [5.439, 8.671, 8.001], [7.0, 8.679, 11.804], [3.94, 5.146, 5.479], [1.858, 6.798, 5.888], [2.319, 5.754, 10.294], [4.308, 0.776, 6.178], [5.895, 5.839, 11.31], [8.271, 8.926, 12.722], [6.03, 9.64, 9.151], [7.02, 7.79, 6.095], [6.406, 7.188, 12.082], [7.95, 7.111, 18.233], [7.302, 1.797, 8.564], [10.044, 8.708, 9.888], [4.41, 7.724, 5.733], [0.564, 7.515, 6.565], [8.116, 6.373, 16.695], [9.622, 7.086, 5.937], [4.414, 2.258, 5.429], [3.226, 2.264, 11.187], [9.681, 1.151, 12.102], [1.221, 1.483, 9.05], [6.127, 2.892, 8.604], [3.434, 6.524, 6.215], [3.178, 9.506, 12.113], [3.928, 3.719, 7.552], [5.436, 10.142, 5.82], [4.317, 1.161, 7.769], [8.194, 6.815, 6.689], [3.628, 3.622, 5.963], [8.135, 2.38, 7.28], [7.137, 2.848, 13.875], [0.884, 2.815, 6.547], [3.536, 6.479, 7.825], [10.222, 1.572, 9.562], [1.424, 10.497, 6.626], [8.848, 4.271, 8.793], [2.868, 0.084, 5.89], [5.616, 8.594, 6.384], [9.324, 3.594, 11.2], [0.703, 9.109, 6.308], [5.345, 4.799, 12.4], [0.824, 5.126, 12.573], [4.815, 10.227, 10.044], [10.112, 3.799, 6.459], [3.989, 2.943, 9.959], [3.409, 6.645, 9.439], [1.507, 2.741, 8.063], [4.849, 6.319, 10.143], [6.804, 10.289, 18.048], [2.975, 6.213, 14.419], [2.863, 8.185, 9.633], [9.02, 2.134, 18.275], [9.206, 0.194, 20.354], [9.773, 0.232, 22.791], [8.025, 9.616, 22.504], [3.761, 4.142, 17.42], [6.273, 9.294, 24.316], [8.024, 6.892, 22.312], [8.021, 1.643, 22.304], [8.035, 3.527, 15.563], [9.259, 1.838, 15.497], [2.618, 3.249, 12.245], [4.522, 8.147, 23.893], [10.248, 4.346, 14.857], [1.423, 8.486, 19.261], [1.022, 8.148, 23.896], [1.022, 4.37, 22.506], [7.743, 4.834, 17.28], [4.522, 9.617, 22.501], [8.022, 2.894, 23.89], [4.227, 6.921, 15.091], [8.023, 4.368, 22.504], [9.573, 9.883, 17.56], [6.153, 8.337, 18.155], [2.774, 1.601, 24.26], [2.777, 6.852, 24.269], [4.31, 1.343, 11.989], [6.272, 5.481, 22.795], [6.645, 2.378, 16.744], [7.438, 1.306, 19.26], [5.942, 2.936, 19.232], [4.52, 4.369, 22.505], [6.269, 6.853, 24.264], [6.272, 1.602, 24.258], [3.114, 0.254, 20.534], [4.841, 9.129, 16.474], [4.519, 6.894, 22.309], [5.819, 4.417, 15.554], [4.52, 1.643, 22.304], [9.769, 1.6, 24.263], [1.022, 9.618, 22.504], [2.772, 0.232, 22.789], [1.019, 6.896, 22.314], [6.298, 5.59, 20.686], [8.032, 6.658, 20.256], [8.024, 8.146, 23.895], [1.384, 3.59, 13.863], [2.771, 9.294, 24.316], [1.019, 1.645, 22.306], [4.521, 2.894, 23.89], [9.774, 9.293, 24.32], [9.77, 6.851, 24.272], [0.898, 6.679, 20.168], [9.772, 5.484, 22.798], [10.397, 1.305, 17.226], [1.021, 2.896, 23.892], [6.274, 0.23, 22.788], [2.771, 5.484, 22.797], [2.804, 9.988, 18.75], [2.895, 3.086, 19.893], [8.081, 5.643, 15.048], [1.227, 2.81, 17.297], [5.578, 0.686, 16.555], [4.683, 6.838, 20.222], [4.454, 1.765, 20.216], [6.272, 4.042, 24.318], [2.92, 4.565, 14.648], [5.363, 6.187, 18.345], [9.732, 5.561, 20.645], [4.276, 0.863, 18.203], [9.772, 4.041, 24.32], [5.722, 4.298, 17.722], [2.77, 4.042, 24.32], [2.319, -0.022, 14.827], [4.217, 8.479, 19.018], [4.18, 1.075, 15.094], [0.947, 0.521, 18.962], [1.873, -0.044, 16.744], [1.567, 6.797, 14.958], [1.035, 7.549, 11.861], [1.193, 5.437, 18.609], [9.672, 6.903, 16.42], [1.472, 1.732, 14.463], [6.874, 7.483, 16.257], [5.147, 3.388, 13.931], [2.847, 6.046, 20.591], [6.482, 8.082, 20.107], [9.648, 7.989, 20.17], [6.12, 0.654, 20.576], [1.45, 9.116, 10.752], [10.061, 6.395, 14.471], [10.552, 9.825, 14.366], [5.762, 8.349, 14.814], [3.121, 6.38, 12.782], [6.832, 10.19, 15.173], [10.199, 9.593, 19.254], [2.218, 3.907, 18.393], [8.892, 0.271, 13.909]]}, "run_times": ["melt and quench of 2 cells with the learned potential PET-MAD, 64 runs (169 atoms): 2,143 to 4,948 s each on 4 vCPUs (AMD EPYC, Intel Xeon).", "r²SCAN relaxation, 128 runs (169 atoms): 543 to 2,041 s each on 16 vCPUs (AMD EPYC, Intel Xeon).", "HSE06 single point, 4 runs (169 atoms): 779 to 1,603 s each on 16 vCPUs (AMD EPYC)."]}